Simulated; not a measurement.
{"formula": "La2O2ICl", "space_group": "P4mm", "property": "refractive index and optical absorption", "method": {"name": "r²SCAN with spin–orbit coupling, by independent particles, with the shift that would give HSE06's gap without the coupling, and without excitons, local fields or phonons", "program": "dft", "known_error": "In our tests it missed 15 measured gaps of compounds of Tl, Pb or Bi by 0.4 eV on average, mostly too low, and eight refractive indices were 4% too high."}, "notes": ["Each transition is smeared by 0.1 eV, which limits how well an onset is placed.", "r²SCAN misplaces the f levels of La, so the transitions from or to them are unreliable.", "The remaining notes are on the crystal's structure and ground state.", "The gap in r²SCAN is typically 20 to 30% too narrow, by our tests.", "With spin–orbit coupling a gap in r²SCAN is usually too narrow, so it needn't be nearer the real one than the gap without."], "structure": {"cell": {"a": 4.128, "c": 8.19}, "sites": [["La", "1a", 0, 0, 0], ["La", "1b", 0.5, 0.5, 0.294], ["O", "2c", 0.5, 0, 0.152], ["I", "1a", 0, 0, 0.5315], ["Cl", "1b", 0.5, 0.5, 0.8437]], "relaxed_in": "r²SCAN", "starting_structure": "a calculated one, made by putting other elements into a structure from the Materials Project or the Crystallography Open Database and relaxing it with the learned potential PET-OMat"}, "values": {"refractive_index_at_long_wavelengths": 2.03, "electronic_permittivity": 4.12, "refractive_index_at_589_nm": 2.08, "refractive_index_at_589_nm_by_polarisation": {"across c": 2.09, "along c": 2.04}, "birefringence_at_long_wavelengths": 0.046, "birefringence_at_589_nm": 0.048, "abbe_number": 32, "onset_of_direct_absorption_at_1_per_μm_eV": 5.07, "onset_above_band_gap_eV": 0.5, "onset_of_direct_absorption_at_10_per_μm_eV": 5.5, "direct_absorption_at_589_nm_per_μm": 0, "efficiency_of_an_ideal_solar_cell_0.5_μm_thick_by_direct_absorption_percent": 0.0}, "ground_state": {"method": "r²SCAN", "program": "dft", "energy_above_hull_meV_per_atom": 23, "magnetic_order": "none"}, "notes_on_the_results": {"notes": ["Every transition is moved up by 0.94 eV, which without the coupling would make the least direct gap 4.86 eV, as in HSE06. The coupling narrows r²SCAN's least direct gap by 0.29 eV, to 3.63 eV, which the shift makes 4.57 eV. It narrows r²SCAN's band gap by 0.29 eV, and the same change turns the 4.86 eV in HSE06 into 4.57 eV.", "Direct absorption that is under 1 per μm, but can still matter in a thick piece, begins at the least direct gap of 4.57 eV.", "Some polarisation reaches 1 per μm at 4.95 eV, and at 5.37 eV all of them do, a spread of 0.42 eV. By axis, it is first reached at 4.95 eV across c and 5.37 eV along c.", "Up to 12 eV, the mean ε₂, smoothed by 0.1 eV, has a peak of 6.1 at 9.4 eV.", "Without the coupling, by the same functional and shift, absorption would reach 1 per μm at 5.11 eV, which is 0.25 eV above its band gap of 4.86 eV; the spread between polarisations would be 0.67 eV; the index at 589 nm would be 2.07; the Abbe number would be 32.5; a film's efficiency would be 0.0%.", "The onsets share the error of HSE06's gap. In our tests on crystals other than halides to which it gave 4 to 6 eV, HSE06 missed 14 measured band gaps by 0.4 eV on average, nearly always too narrow, and 28 edges of absorption by as much, either way."]}, "run_times": {"this_property": ["r²SCAN single point (6 atoms, 64 k-points): 7 s on 4 vCPUs (Intel Xeon).", "HSE06 single point with band energies (6 atoms, 75 k-points, bands at 3 k-points): 13 s on 16 vCPUs (Intel Xeon).", "r²SCAN+SOC single point with band energies (6 atoms, 64 k-points, with a search for the band edges over many further k-points): 15 s on 16 vCPUs (Intel Xeon).", "r²SCAN+SOC single point with independent-particle optics (6 atoms, 144 k-points, 18,000-point k-mesh for the optics, 160 bands): 12 min on 16 vCPUs (Intel Xeon).", "r²SCAN single point with independent-particle optics (6 atoms, 144 k-points, 18,000-point k-mesh for the optics, 80 bands): 1.9 min on 16 vCPUs (AMD EPYC).", "r²SCAN single point with independent-particle optics (6 atoms, 128 k-points, 80 bands, k·p interpolation between the k-points): 40 s on 4 vCPUs (Intel Xeon).", "Together these used 3.8 vCPU-hours."]}}